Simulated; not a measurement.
{"material": "amorphous SiO₂/largely crystalline HfO₂ with an oxide layer of 75% Nb and 25% Al", "family": "dipole layers between amorphous silica and largely crystalline hafnia", "design": {"dopant": "Nb", "codopant": "Al", "share": 25}, "added_cations_1e14_per_cm2": {"Al": 1.81, "Nb": 5.44}, "method": "Learned potentials made this structure. NEP89 quenched the two films, and PET-MAD relaxed them, and then, with every mass set to 25 u, melted the middle of the stack at 5000 K, held it at 3200 K for 4.5 ps, cooled it to 1400 K in 9 ps and then to 100 K, and relaxed it. r²SCAN at 500 eV (PAW, Γ point, dipole correction) then relaxed it for up to 12 steps, towards 0.12 eV/Å. Atoms tagged 0 stayed where the potentials put them, and those tagged 2 moved as one body. The undoped stacks' and crystalline oxides' values were calculated beforehand in the DFT code, with the same PAW files. A threshold shift is the vacuum step of a blank, which is the same stack with a layer of HfO₂, less this stack's.", "check_against_measurements": "This method missed its check: for six elements, differences between mean shifts were 0.32 V off, where 0.25 was allowed and predicting no change gives 0.44. That supports a large change's direction, and not its size. The other quantities are unchecked. Measured with Al alone, in other stacks: +40 mV for each 10¹⁴/cm² (Suarez-Segovia et al., IEEE Electron Device Letters), and +0.12 V for 0.56 nm of its oxide (Zheng et al., IEEE Transactions on Electron Devices, 2022). No measured shift was compared for Nb.", "limits": "There is no silicon channel, gate metal or fixed charge, and the layer was put at the interface by hand. The potentials have no explicit long-range electrostatics. PET-MAD's energies favour large dipoles more than r²SCAN's do, so it probably exaggerates differences between layers. The slab's free faces can set its gap. The melt's height is fixed by an assumed volume for each oxide, which the added thickness mostly repeats.", "note": "This is one small glass. Its step scatters from glass to glass by 0.6 to 1.2 V, depending on the layer, so only the mean of many is a prediction. A state's shares are as the DFT code divides it among the atoms, and another division would give other shares.", "zero_of_the_shifts": "The blank only adds HfO₂ to HfO₂, which should shift nothing, yet its vacuum step lies 0.26 ± 0.05 V from that of the stack with no layer, for an unknown cause. So the zero of these shifts is unsure by about that much, and those from the blank were mostly more negative than the measured ones. This layer's mean shift is negative from the blank and positive from the stack with no layer, so the calculation doesn't show which way it moves a threshold.", "threshold_shift_of_all_cells_V": {"mean": -0.023, "standard_error": 0.067, "cells": 127, "mean_from_the_stack_with_no_layer": 0.238}, "r2SCAN": {"vacuum_step_hafnia_less_silica_eV": -0.883, "slab_gap_eV": 3.001, "highest_filled_state_shares": {"O": 0.95, "Si": 0.0, "Hf": 0.05, "Nb": 0.0, "Al": 0.0}, "lowest_empty_state_shares": {"O": 0.31, "Si": 0.01, "Hf": 0.0, "Nb": 0.67, "Al": 0.0}, "threshold_shift_V": -0.939, "largest_force_left_eV_per_angstrom": 0.093, "dopants": {"Al": {"effective_coordination_number": 3.81, "oxygen_bond_angstrom": 1.764, "share_of_its_oxygens_on_Si": 0.71, "share_of_its_oxygens_on_Hf": 0.0}, "Nb": {"effective_coordination_number": 4.11, "oxygen_bond_angstrom": 1.889, "share_of_its_oxygens_on_Si": 0.24, "share_of_its_oxygens_on_Hf": 0.43}}, "Si_O_Si_bridges": 43, "oxygens_on_one_Si": 10, "O_O_bonds": 0}, "structure_from_the_learned_potentials": {"cell_angstrom": [10.5, 10.5, 29.0], "elements": "O O Si O O O O O O Si Si Si Si O O Si O Si O O O Si Si O O Si O O Si O O O O Si O Si Si O O Si O O O O O O O O Si O O O Si O O O O Si Si Si Si O Si Si O O O O O Si O O Hf O O Hf O Hf Hf O O O Hf Hf O O Hf O Hf O Hf O O O Hf O Hf O O O O O Hf O O O O O O O O O O O O O O O O Hf O O Hf Hf O O O Hf O O Hf Hf O O O Hf O O Hf Hf O Hf Hf Hf O O O Nb O Nb O O Nb O Nb Nb O O O O O O O O Al Al O O O Nb", "tags": "11001001010010001110111011101010100111100110100101100101011000010011101021212121212121112222221211111221222211121111211111121122221122221221212211111111111111111111111111", "positions_angstrom": [[3.484, 2.674, 11.9], [4.598, 8.363, 9.714], [0.344, 5.976, 5.97], [9.718, 9.804, 5.159], [7.074, 2.567, 9.45], [4.152, 6.838, 7.657], [7.251, 0.693, 5.043], [9.802, 5.007, 11.028], [0.529, 8.757, 7.277], [6.36, 1.315, 10.216], [0.458, 9.596, 8.649], [3.5, 6.407, 6.23], [6.026, 5.331, 11.612], [6.832, 5.11, 6.52], [0.654, 3.058, 7.702], [5.507, 4.121, 6.388], [6.893, 10.443, 9.512], [9.715, 9.184, 11.302], [9.463, 7.63, 11.651], [6.113, 8.684, 7.663], [2.317, 2.174, 9.572], [6.315, 3.95, 9.08], [8.882, 6.156, 11.782], [4.323, 5.068, 5.773], [8.866, 5.622, 13.321], [2.08, 9.384, 11.093], [6.377, 4.395, 12.865], [5.189, 3.599, 7.896], [0.833, 2.092, 8.966], [5.562, 2.706, 5.516], [7.371, 6.174, 11.231], [8.28, 10.356, 7.246], [8.906, 2.926, 12.429], [6.818, 10.139, 7.929], [4.544, 0.043, 5.127], [3.378, 1.635, 10.664], [2.918, 0.563, 15.044], [4.771, 1.425, 9.938], [9.718, 9.316, 9.663], [5.759, 1.071, 5.68], [3.595, 9.379, 7.277], [4.849, 6.444, 11.734], [7.486, 5.12, 8.836], [9.48, 6.137, 6.9], [2.267, 1.967, 14.194], [8.721, 3.647, 7.25], [3.735, 7.748, 5.268], [1.779, 9.169, 9.515], [0.486, 8.895, 5.643], [10.314, 2.498, 10.191], [0.699, 9.497, 11.891], [1.92, 6.02, 6.448], [4.563, 8.34, 8.081], [0.994, 3.427, 12.388], [1.916, 9.595, 5.198], [5.497, 4.455, 10.36], [0.292, 7.362, 5.074], [4.489, 7.938, 11.27], [10.16, 3.488, 11.47], [8.717, 0.44, 5.775], [3.476, 9.358, 5.649], [0.119, 4.393, 5.491], [10.071, 3.192, 6.485], [2.469, 3.188, 13.02], [9.642, 1.796, 5.773], [0.574, 0.648, 8.273], [2.932, 8.146, 11.675], [2.889, 0.251, 11.334], [7.884, 4.476, 15.272], [8.234, 5.179, 7.387], [8.78, 10.228, 12.026], [5.866, 0.78, 7.276], [6.59, 5.932, 22.43], [6.556, 8.386, 20.098], [4.841, 7.045, 22.139], [6.589, 6.89, 18.625], [6.588, 4.559, 23.902], [4.844, 4.199, 19.875], [1.342, 3.268, 23.53], [6.674, 0.398, 20.222], [3.092, 4.559, 23.901], [4.826, 2.83, 18.334], [8.341, 8.518, 23.526], [3.19, 1.606, 18.627], [1.343, 9.773, 21.944], [4.198, 10.298, 14.503], [8.35, 4.244, 19.849], [10.067, 5.662, 20.292], [3.09, 5.932, 22.428], [3.09, 9.809, 23.902], [10.091, 0.685, 22.426], [10.091, 4.561, 23.903], [3.091, 2.118, 23.957], [6.591, 7.368, 23.955], [1.281, 9.603, 19.827], [1.342, 4.523, 21.947], [9.956, 6.881, 18.518], [4.865, 8.041, 18.259], [1.306, 5.877, 18.427], [8.413, 0.282, 18.065], [1.249, 7.288, 14.566], [8.339, 4.523, 21.948], [8.341, 3.268, 23.53], [10.161, 8.373, 19.939], [10.091, 2.12, 23.954], [3.09, 7.368, 23.953], [4.841, 1.796, 22.14], [10.091, 7.371, 23.954], [8.271, 8.1, 18.315], [8.376, 5.57, 18.351], [6.602, 9.621, 15.396], [8.339, 9.773, 21.942], [3.005, 3.115, 20.038], [9.968, 0.42, 20.24], [6.921, 7.442, 14.075], [3.094, 0.369, 20.306], [8.34, 7.047, 22.139], [3.123, 5.663, 20.277], [6.634, 5.651, 20.3], [6.524, 1.722, 18.629], [1.24, 4.444, 15.399], [10.243, 3.143, 19.908], [9.992, 1.649, 18.546], [6.59, 0.682, 22.43], [1.317, 0.552, 18.424], [6.573, 3.141, 20.147], [10.09, 9.811, 23.896], [1.342, 8.518, 23.527], [4.84, 9.77, 21.945], [1.342, 1.8, 22.14], [8.3, 9.501, 19.781], [1.36, 4.393, 19.832], [4.842, 4.521, 21.945], [6.592, 2.118, 23.956], [6.591, 9.809, 23.901], [4.841, 8.516, 23.529], [10.212, 1.968, 16.375], [8.34, 1.799, 22.139], [3.09, 0.682, 22.431], [3.27, 6.736, 18.493], [1.34, 7.048, 22.138], [4.795, 9.434, 19.79], [10.09, 5.933, 22.431], [4.842, 3.267, 23.528], [9.47, 9.665, 15.621], [1.704, 9.992, 15.242], [3.088, 6.159, 16.499], [0.444, 8.627, 15.812], [6.681, 1.603, 16.594], [5.44, 8.655, 14.125], [0.875, 8.405, 17.592], [4.108, 7.379, 14.388], [2.65, 6.092, 14.782], [5.379, 8.925, 12.26], [7.977, 6.34, 15.352], [7.823, 0.413, 15.864], [2.878, 8.379, 19.71], [8.301, 2.788, 18.41], [3.069, 4.557, 13.645], [6.696, 6.668, 16.553], [2.943, 1.493, 16.421], [4.898, 5.543, 18.415], [9.613, 6.972, 16.175], [8.069, 1.361, 14.295], [7.938, 4.075, 13.562], [8.145, 1.212, 12.564], [6.644, 1.379, 11.775], [1.562, 3.135, 17.955], [4.81, 0.331, 18.385], [1.325, 2.799, 16.126]]}, "structure_after_r2SCAN": {"cell_angstrom": [10.5, 10.5, 29.0], "elements": "O O Si O O O O O O Si Si Si Si O O Si O Si O O O Si Si O O Si O O Si O O O O Si O Si Si O O Si O O O O O O O O Si O O O Si O O O O Si Si Si Si O Si Si O O O O O Si O O Hf O O Hf O Hf Hf O O O Hf Hf O O Hf O Hf O Hf O O O Hf O Hf O O O O O Hf O O O O O O O O O O O O O O O O Hf O O Hf Hf O O O Hf O O Hf Hf O O O Hf O O Hf Hf O Hf Hf Hf O O O Nb O Nb O O Nb O Nb Nb O O O O O O O O Al Al O O O Nb", "tags": "11001001010010001110111011101010100111100110100101100101011000010011101021212121212121112222221211111221222211121111211111121122221122221221212211111111111111111111111111", "positions_angstrom": [[3.416, 2.671, 11.943], [4.576, 8.373, 9.713], [0.344, 5.976, 5.97], [9.718, 9.804, 5.159], [7.049, 2.574, 9.473], [4.152, 6.838, 7.657], [7.251, 0.693, 5.043], [9.716, 5.022, 11.042], [0.529, 8.757, 7.277], [6.316, 1.319, 10.218], [0.458, 9.596, 8.649], [3.5, 6.407, 6.23], [5.967, 5.348, 11.599], [6.832, 5.11, 6.52], [0.654, 3.058, 7.702], [5.507, 4.121, 6.388], [6.865, 10.454, 9.51], [9.669, 9.201, 11.294], [9.395, 7.652, 11.657], [6.113, 8.684, 7.663], [2.266, 2.184, 9.614], [6.304, 3.958, 9.081], [8.805, 6.178, 11.8], [4.323, 5.068, 5.773], [8.758, 5.65, 13.339], [2.043, 9.382, 11.089], [6.305, 4.399, 12.84], [5.189, 3.599, 7.896], [0.799, 2.097, 8.976], [5.562, 2.706, 5.516], [7.302, 6.207, 11.225], [8.28, 10.356, 7.246], [8.838, 2.935, 12.444], [6.818, 10.139, 7.929], [4.544, 0.043, 5.127], [3.337, 1.64, 10.695], [2.716, 0.594, 15.055], [4.726, 1.448, 9.947], [9.705, 9.319, 9.653], [5.759, 1.071, 5.68], [3.595, 9.379, 7.277], [4.783, 6.447, 11.727], [7.486, 5.117, 8.835], [9.48, 6.137, 6.9], [2.113, 1.993, 14.194], [8.721, 3.647, 7.25], [3.735, 7.748, 5.268], [1.768, 9.166, 9.509], [0.486, 8.895, 5.643], [10.246, 2.514, 10.171], [0.658, 9.506, 11.873], [1.92, 6.02, 6.448], [4.563, 8.34, 8.081], [0.915, 3.44, 12.358], [1.916, 9.595, 5.198], [5.459, 4.48, 10.334], [0.292, 7.362, 5.074], [4.425, 7.937, 11.265], [10.074, 3.496, 11.46], [8.717, 0.44, 5.775], [3.476, 9.358, 5.649], [0.119, 4.393, 5.491], [10.071, 3.192, 6.485], [2.367, 3.202, 13.029], [9.642, 1.796, 5.773], [0.574, 0.648, 8.273], [2.862, 8.117, 11.649], [2.867, 0.237, 11.336], [7.707, 4.505, 15.276], [8.234, 5.179, 7.387], [8.759, 10.266, 12.028], [5.866, 0.78, 7.276], [6.306, 5.98, 22.44], [6.275, 8.447, 20.108], [4.557, 7.094, 22.149], [6.307, 6.953, 18.633], [6.304, 4.607, 23.912], [4.56, 4.264, 19.882], [1.058, 3.317, 23.54], [6.401, 0.46, 20.22], [2.808, 4.608, 23.911], [4.544, 2.901, 18.339], [8.057, 8.567, 23.536], [2.914, 1.675, 18.648], [1.059, 9.822, 21.953], [4.001, 10.331, 14.512], [8.072, 4.303, 19.852], [9.786, 5.72, 20.297], [2.805, 5.98, 22.437], [2.806, 9.857, 23.912], [9.807, 0.734, 22.436], [9.806, 4.61, 23.912], [2.807, 2.167, 23.966], [6.307, 7.416, 23.965], [1.0, 9.675, 19.838], [1.058, 4.571, 21.956], [9.683, 6.945, 18.529], [4.587, 8.113, 18.268], [1.031, 5.953, 18.44], [8.161, 0.326, 18.046], [1.026, 7.306, 14.559], [8.055, 4.572, 21.957], [8.057, 3.316, 23.539], [9.889, 8.438, 19.946], [9.807, 2.168, 23.964], [2.806, 7.416, 23.962], [4.557, 1.845, 22.149], [9.807, 7.419, 23.964], [7.995, 8.159, 18.333], [8.111, 5.628, 18.357], [6.415, 9.641, 15.42], [8.055, 9.821, 21.952], [2.727, 3.174, 20.068], [9.679, 0.484, 20.244], [6.732, 7.455, 14.083], [2.814, 0.427, 20.316], [8.056, 7.096, 22.148], [2.844, 5.728, 20.282], [6.358, 5.708, 20.302], [6.231, 1.792, 18.629], [1.062, 4.477, 15.387], [9.982, 3.209, 19.88], [9.707, 1.71, 18.546], [6.306, 0.731, 22.439], [1.039, 0.645, 18.448], [6.288, 3.201, 20.148], [9.806, 9.86, 23.905], [1.058, 8.567, 23.536], [4.556, 9.818, 21.955], [1.058, 1.848, 22.149], [8.021, 9.559, 19.792], [1.089, 4.458, 19.838], [4.558, 4.569, 21.954], [6.307, 2.166, 23.965], [6.307, 9.858, 23.911], [4.557, 8.564, 23.538], [9.987, 2.041, 16.399], [8.056, 1.847, 22.148], [2.806, 0.731, 22.44], [2.988, 6.812, 18.506], [1.056, 7.096, 22.147], [4.515, 9.499, 19.8], [9.806, 5.982, 22.44], [4.558, 3.316, 23.538], [9.259, 9.718, 15.617], [1.5, 10.021, 15.255], [2.811, 6.264, 16.502], [0.219, 8.673, 15.814], [6.415, 1.637, 16.584], [5.25, 8.684, 14.143], [0.627, 8.489, 17.602], [3.918, 7.411, 14.386], [2.434, 6.128, 14.776], [5.256, 8.946, 12.277], [7.742, 6.368, 15.378], [7.597, 0.468, 15.891], [2.595, 8.45, 19.718], [8.016, 2.842, 18.422], [2.929, 4.583, 13.662], [6.446, 6.704, 16.564], [2.712, 1.508, 16.443], [4.61, 5.614, 18.42], [9.372, 7.03, 16.188], [7.901, 1.402, 14.312], [7.847, 4.095, 13.573], [8.073, 1.222, 12.588], [6.582, 1.363, 11.778], [1.372, 3.24, 17.939], [4.534, 0.396, 18.4], [1.118, 2.835, 16.131]]}, "run_times": ["melt and quench of 2 cells with the learned potential PET-MAD, 64 runs (170 atoms): 2,141 to 6,332 s each on 4 vCPUs (AMD EPYC, Intel Xeon).", "r²SCAN relaxation, 128 runs (170 atoms): 119 to 1,205 s each on 16 vCPUs (AMD EPYC, Intel Xeon).", "HSE06 single point, 4 runs (170 atoms): 407 to 812 s each on 16 vCPUs (AMD EPYC)."]}